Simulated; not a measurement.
{"formula": "TlAgPuCl6", "space_group": "P-31c", "property": "relaxed structure and formation energy", "method": {"name": "r²SCAN+rVV10", "program": "dft", "known_error": "On compounds of Pa to Cm in our tests, with or without rVV10, it missed over 50 measured formation enthalpies by 0.07 to 0.08 eV per atom and 147 volumes by 2.2% on average."}, "notes": ["A learned potential took the relaxation's first steps, and DFT finished it. No distortion of lower symmetry was looked for, except any that an order of spins or orbitals brings, so the crystal may be unstable against one.", "The values with spin–orbit coupling rest on a further run, with no atom moved and the spins started along c. All the others leave it out. With Pa to Cm we haven't tested the coupling's effect on the formation energy against measurement, and it can differ much between functionals and between programs.", "The hull is built from a list of measured and predicted phases of these elements, in the same method. Most of those were relaxed by a learned potential and then loosely by DFT, which in a few left the potential's cell as it was.", "In our tests the cohesive energies of 22 transition metals missed by 0.4 eV per atom on average, and a compound carries its elements' errors in proportion.", "In our tests the cohesive energies of Th to Cm missed by up to 1 eV per atom.", "Without spin–orbit coupling, which lowers free atoms of Tl, Pb, Bi and Po, the cohesive energy is too high.", "The density takes Pu's mass number as 244.", "Our list of phases has no other structure of this formula, so none was compared.", "A partly filled 5f shell has several states in r²SCAN, and a calculation can end in one that is up to 0.1 eV per atom above the lowest, with another gap and another ranking of the magnetic orders.", "The moments on plutonium are the spins alone, without the orbital moment, which opposes the spin and is usually as large or larger. The real moments on plutonium, and their order, may be quite different, or they may vanish.", "Plutonium has no stable isotope, so this crystal is radioactive.", "r²SCAN+rVV10 can choose the wrong magnetic order, or give one to a crystal that really has none."], "caution": "Some of these results are doubtful; see the notes after them.", "values": {"formation_energy_eV_per_atom": -1.6, "energy_above_hull_meV_per_atom": 32, "cohesive_energy_eV_per_atom": 3.5, "band_gap_eV": 0.52, "gap_is_direct": false, "least_direct_gap_eV": 0.54, "density_g_per_cm3": 4.64, "volume_Å3_per_atom": 30.57, "magnetic_order": "antiferromagnetic", "kind_of_order_is_decided_in_this_method": false, "net_moment_μB_per_formula_unit": 0.0, "formation_energy_with_spin_orbit_eV_per_atom": -1.589, "band_gap_with_spin_orbit_eV": 0.61, "dimensions_of_bonding": 3, "is_polar": false, "nearest_neighbours_Å": {"Pu–Cl": 2.61, "Ag–Cl": 2.72, "Tl–Cl": 3.11}, "neighbours": {"Tl": "6 Cl at 3.11 Å [TlCl₆ octahedron]", "Ag": "6 Cl at 2.72 Å [AgCl₆ octahedron, angles 82 to 95°]", "Pu": "6 Cl at 2.61 Å [PuCl₆ octahedron, angles 86 to 95°]", "Cl": "1 Pu at 2.61 Å, 1 Ag at 2.72 Å and 1 Tl at 3.11 Å"}, "shortest_distances_of_other_pairs_Å": {"Ag–Pu": 3.97}, "lowest_mixture_of_other_formulas": [{"formula": "Tl2PuCl6", "space_group": "P2_1/c", "share_of_atoms": 0.5, "formation_energy_eV_per_atom": -1.772, "structure_is_by_analogy": true}, {"formula": "PuCl4", "space_group": "C2/c", "share_of_atoms": 0.278, "formation_energy_eV_per_atom": -2.151, "structure_is_by_analogy": true}, {"formula": "AgCl", "space_group": "Fm-3m", "share_of_atoms": 0.222, "formation_energy_eV_per_atom": -0.673, "structure_is_from": "the Materials Project"}], "energy_above_that_mixture_meV_per_atom": 32}, "structure": {"cell": {"a": 6.878, "c": 13.434}, "sites": [["Tl", "2b", 0, 0, 0], ["Ag", "2c", "1/3", "2/3", 0.25], ["Pu", "2d", "2/3", "1/3", 0.25], ["Cl", "12i", 0.0124, 0.3704, 0.6368]], "relaxed_in": "r²SCAN+rVV10", "before_relaxation": {"source": "a calculated one from the Alexandria database", "space_group": "P-31c", "cell": {"a": 6.948, "c": 14.145}, "sites": [["Tl", "2b", 0, 0, 0], ["Ag", "2c", "1/3", "2/3", 0.25], ["Pu", "2d", "2/3", "1/3", 0.25], ["Cl", "12i", 0.0186, 0.3699, 0.6422]]}}, "notes_on_the_results": {"notes": ["Through its 6 Cl, Tl shares corners with 6 Ag and 6 Pu. Through its 6 Cl, Ag shares edges with 3 Pu, and corners with 6 Tl. Through its 6 Cl, Pu shares edges with 3 Ag, and corners with 6 Tl.", "The formation energy is relative to hcp Tl, fcc Ag, distorted δ-Pu (not its usual form, antiferromagnetic in r²SCAN+rVV10, unlike the real metal) and Cl₂ molecules.", "The magnetic order is undecided, since the lowest states are too close to rank with confidence.", "A distortion to a lower symmetry strains the crystal by up to 1.7% and shifts atoms by up to 0.05 Å, which is averaged out in the structure that is given.", "The band gap is indirect, from a point near k = (0.34, 0.34, 0.48) to a point near k = (0.46, −0.23, 0.44). At their nearest, the two edges' k-points lie 0.20 Å⁻¹ apart. The least direct gap lies at a point near k = (0.32, 0.31, 0.48). r²SCAN puts the filled 5f levels of plutonium too high and the empty ones too low, so the real gap may be much wider than r²SCAN's, as it was by 1.5 to 2 eV in our tests of three dioxides. Here k is in the reciprocal axes of the conventional cell.", "Spin–orbit coupling changes the gap by at most a third, and on average narrows the direct gaps by under a third of the least one, so the bands are taken not to be inverted by it."]}, "run_times": {"relaxation_and_ground_state": ["The learned potential PET-OMat, first guess at the structure, which DFT may not use (18 atoms): 7 s on 4 vCPUs (AMD EPYC).", "r²SCAN+rVV10 single point, 14 runs (spin-polarised): from 30 s (18 atoms, 48 k-points, light settings) to 5.3 min (36 atoms, 48 k-points, light settings) on 16 vCPUs, summing to 25 min.", "r²SCAN+rVV10 relaxation, 7 runs (spin-polarised): from 51 s (18 atoms, 75 k-points, 2 steps) to 19 min (36 atoms, 20 k-points, 12 steps) on 16 vCPUs, summing to 53 min.", "r²SCAN+rVV10 single point with band energies, 4 runs (18 atoms, spin-polarised): from 70 s (75 k-points, bands at 25 k-points) to 3.5 min (75 k-points, bands at 35 k-points) on 16 vCPUs, summing to 7.8 min.", "r²SCAN+rVV10+SOC single point with band energies, 2 runs (18 atoms, 24 k-points): 3.5 min (bands at 13 k-points) and 61 min (with a search for the band edges over many further k-points) on 16 vCPUs.", "Together these used 40 vCPU-hours."]}}